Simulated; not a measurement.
{"formula": "InAl7N8", "space_group": "Cm", "property": "spontaneous polarisation and its reversal", "method": {"name": "r²SCAN, by the Berry phase along a path from a relaxed non-polar structure, at 0 K", "program": "The DFT code, with our own scripts for that structure, the path, the branch and the barrier", "known_error": "No measurement tests this route's polarisation, but those of 22 ferroelectric phases were typically 28% from the measured ones in our tests."}, "notes": ["The polarisation by this route is the change from the reference, a non-polar structure halfway to the reversed crystal, on the one branch that the Berry phase follows over 7 points of a path from there to the crystal, which are interpolated and not relaxed. It is the charge that this route carries, and one that moves other atoms, or turns whole molecules, can give another size or the opposite sign.", "A reference has to be non-polar with this model's order of the atoms, which can rule out the usual route, so the disordered alloy's barrier may be far lower. Two orders of one nitride alloy gave us 169 and 404 meV per atom.", "The components add as vectors along the cell's oblique axes, and so aren't projections.", "The reference was relaxed with its symmetry held, and is given with its own axes, origin and order of sites.", "The reference is the top of the path. Another route could be easier.", "The ideal field comes from the path's steepest slope of the energy against the polarisation, with the whole crystal turning over at once. Real crystals switch at far lower fields, by moving the walls between domains, if they don't break down first.", "Of four far references that were found, DFT was given only the one that a learned potential, PET-OMat, chose after relaxing each itself. No value here is the potential's.", "The remaining notes are on the crystal's structure and ground state.", "The gap in r²SCAN is typically 20 to 30% too narrow, by our tests."], "caution": "Some of these results are doubtful; see the notes after them.", "values": {"spontaneous_polarisation_μC_per_cm2": null, "switching_barrier_upper_bound_meV_per_atom": 375, "polar_well_depth_upper_bound_meV_per_atom": 232, "ideal_switching_field_upper_bound_MV_per_cm": 155, "polarisation_by_this_route_μC_per_cm2": 62.3, "its_components_along_the_axes_μC_per_cm2": {"a": 62.1, "c": -0.2}, "quanta_between_branches_μC_per_cm2": {"a": 92.6, "c": 68.0}, "shifts_along_the_polarisation_Å": {"In": -0.65, "Al1": 0.28, "Al2": 0.6, "Al3": 0.43, "Al4": 0.86, "Al5": -0.02, "N1": -0.24, "N2": 0.09, "N3": 0.34, "N4": 0.23, "N5": 0.0, "N6": -0.22}, "reference_band_gap_eV": 2.75, "reference_energy_above_the_crystal_meV_per_atom": 375, "reference_structure": {"space_group": "P-1", "cell": {"a": 5.586, "b": 6.267, "c": 6.272, "alpha": 106.29, "beta": 116.2, "gamma": 103.16}, "sites": [["In", "1a", 0, 0, 0], ["Al", "1d", 0.5, 0, 0], ["Al", "2i", 0.2045, 0.4383, 0.5298], ["Al", "2i", 0.2157, 0.9189, 0.4674], ["Al", "2i", 0.2996, 0.5697, 0.0245], ["N", "2i", 0.0078, 0.1049, 0.343], ["N", "2i", 0.0464, 0.5768, 0.3071], ["N", "2i", 0.4032, 0.9011, 0.2203], ["N", "2i", 0.458, 0.361, 0.1425]]}}, "structure": {"cell": {"a": 10.17, "b": 6.314, "c": 7.463, "beta": 132.77}, "sites": [["In", "2a", 0, 0, 0], ["Al", "2a", 0.0872, 0, 0.6678], ["Al", "2a", 0.5007, 0, 0.0077], ["Al", "2a", 0.5767, 0, 0.6676], ["Al", "4b", 0.2497, 0.2528, 0.5039], ["Al", "4b", 0.3372, 0.2498, 0.1753], ["N", "2a", 0.2086, 0, 0.0022], ["N", "2a", 0.277, 0, 0.6696], ["N", "2a", 0.6919, 0, 0.0059], ["N", "2a", 0.7505, 0, 0.6437], ["N", "4b", 0.0273, 0.2674, 0.1858], ["N", "4b", 0.4389, 0.2528, 0.5055]], "relaxed_in": "r²SCAN", "starting_structure": "an ordered model of a disordered alloy, made by putting other elements into a structure from the Materials Project or the Crystallography Open Database and relaxing it with the learned potential PET-OMat"}, "ground_state": {"method": "r²SCAN", "program": "dft", "energy_above_hull_meV_per_atom": 46, "magnetic_order": "none"}, "notes_on_the_results": {"notes": ["The polarisation is given as this route's and not as the crystal's, since a path with a barrier of over 300 meV per atom doesn't show that a field could reverse the crystal.", "The shifts of the crystal's sites run from the reference to the crystal, and are measured from the mean of the N atoms. The largest shift in any direction is 1.13 Å, of In.", "The path has a gap at every point that was calculated.", "Another reference, in space group Cmmm, lies 232 meV per atom above the crystal, so the polar well is at most that deep. Its unrelaxed path's barrier is 379 meV per atom. By that route the polarisation would be 132 μC/cm² along +a, since other atoms end in other places, and so more or less charge is carried across the crystal.", "Another reference, in space group Fm-3m, lies 246 meV per atom above the crystal. Its unrelaxed path's barrier is 388 meV per atom. By that route the polarisation would be 132 μC/cm² along +a, since other atoms end in other places, and so more or less charge is carried across the crystal.", "The search went on to far references, which take a large shear, or a shift of over 1.2 Å for some atom or 0.56 Å as a root mean square. Their paths' values are printed only for comparison, since a real crystal may well not switch by so long a route.", "A far one, in space group C2/m, lies 456 meV per atom above the crystal. Its unrelaxed path's barrier is 588 meV per atom, and it carries 132 μC/cm²."]}, "run_times": {"this_property": ["r²SCAN relaxation, 6 runs (16 atoms): from 4 s (4×4×4 k-mesh, 2 steps) to 14 s (4×4×4 k-mesh, 11 steps) on 16 vCPUs (AMD EPYC), summing to 50 s.", "r²SCAN relaxation, 2 runs (16 atoms): 7 s (60 k-points, 4 steps) and 7 s (75 k-points, 6 steps) on 4 vCPUs (AMD EPYC).", "r²SCAN single point, 2 runs (16 atoms): 7 s (240 k-points) and 7 s (256 k-points) on 16 vCPUs (AMD EPYC).", "r²SCAN single point, 2 runs (16 atoms): 5 s (7×7×7 k-mesh) and 10 s (300 k-points) on 4 vCPUs (AMD EPYC).", "r²SCAN single point with band energies, 7 runs (16 atoms): from 5 s (4×4×4 k-mesh, bands at 9 k-points) to 9 s (4×4×4 k-mesh, bands at 15 k-points) on 4 vCPUs (AMD EPYC), summing to 52 s.", "r²SCAN single point with band energies, 2 runs (16 atoms): 6 s (4×4×4 k-mesh, bands at 246 k-points) and 8 s (63 k-points, bands at 135 k-points) on 16 vCPUs (AMD EPYC).", "r²SCAN single point with Berry-phase polarisation, 13 runs (16 atoms, 5×5×5 k-mesh): 9 to 37 s each on 4 vCPUs (AMD EPYC), summing to 5.3 min.", "r²SCAN single point with Berry-phase polarisation, 18 runs (16 atoms): from 8 s (5×5×5 k-mesh) to 32 s (7×7×7 k-mesh) on 16 vCPUs (AMD EPYC), summing to 6.5 min.", "The learned potential PET-OMat, screening of polarisation-switching paths (16 atoms, 4 paths): 31 s on 4 vCPUs (AMD EPYC).", "Together these used 2.5 vCPU-hours."]}}